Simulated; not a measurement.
{"formula": "FeSe", "space_group": "P4/nmm", "property": "a calculation that gave no result", "of": {"calculation": "the electrons' response", "settings": {"functional": "hse06"}}, "method": {"name": "the electrons' response in HSE06, for the crystal as relaxed in r²SCAN+rVV10", "program": "dft"}, "notes": ["The remaining notes are on the crystal's structure and ground state.", "In square sheets of Fe in tetrahedra, r²SCAN gives moments that are too large, and often a gap. Real crystals with such sheets are mostly metals, with smaller moments or, as in FeSe and LiFeAs, no magnetic order.", "r²SCAN+rVV10 can choose the wrong magnetic order, or give one to a crystal that really has none."], "caution": "The crystal's structure or ground state is in some doubt; see the notes after the results.", "structure": {"origin_choice": 2, "cell": {"a": 3.91, "c": 5.496}, "sites": [["Fe", "2a", 0.75, 0.25, 0], ["Se", "2c", 0.25, 0.25, 0.2609]], "relaxed_in": "r²SCAN+rVV10", "starting_structure": "a measured one from the Crystallography Open Database"}, "ground_state": {"method": "r²SCAN+rVV10", "program": "dft", "energy_above_hull_meV_per_atom": 0, "magnetic_order": "antiferromagnetic"}, "notes_on_the_results": {"notes": ["The electrons, or their response, did not reach self-consistency.", "The remaining notes are on the crystal's structure and ground state.", "Its volume ends 7% larger than in the measured structure from which it began, which is beyond the usual error.", "Only estimates put some other structures of this formula higher, so one may still be lower. They rest partly on a stored DFT result in the DFT code's r²SCAN, shifted by a fit to the scale of the DFT code's r²SCAN+rVV10, and partly on structures that a learned potential relaxed, and DFT didn't.", "In its magnetic order, a distortion strains the crystal by up to 2.6%, which is averaged out in the structure that is given."]}, "run_times": {"this_calculation": ["HSE06 single point (8 atoms, 48 k-points, spin-polarised): 1.8 min on 16 vCPUs (AMD EPYC).", "HSE06 DFPT permittivity and Born charges with their ground state, stopped by an error, 2 runs (8 atoms, 48 k-points, spin-polarised): 5.4 to 6.7 min each on 16 vCPUs (AMD EPYC).", "Together these used 3.7 vCPU-hours."]}}